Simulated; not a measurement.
{"formula": "Zn3BeS4", "space_group": "I-42m", "property": "effective masses", "method": {"name": "r²SCAN without spin–orbit coupling or phonons, as the bare bands' conductivity masses, averaged over each edge's carriers at 300 K", "program": "The DFT code and BoltzTraP2 26.3.1", "known_error": "In our tests against HSE06 with spin–orbit coupling, r²SCAN's mean masses were 8% off for the electrons of 12 semiconductors and 13% off for the holes of nine, which were mostly too light."}, "notes": ["A carrier's mass is the harmonic mean over directions.", "The distance to the next band is the least at one k-point, among the states within 0.1 eV of the edge.", "Spin–orbit coupling splits a degenerate valence top, and can make the holes' density-of-states mass lighter.", "The remaining notes are on the crystal's structure and ground state.", "The gap in r²SCAN is typically 20 to 30% too narrow, by our tests."], "values": {"electron_mass_mₑ": 0.25, "electron_masses_by_direction_mₑ": {"in the ab plane": 0.24, "along c": 0.27}, "electron_density_of_states_mass_mₑ": 0.25, "effective_density_of_conduction_states_at_300_K_per_cm3": 3e+18, "conduction_bottom_at": "Γ", "distance_to_the_next_conduction_band_eV": 0.23, "hole_mass_mₑ": 0.77, "hole_masses_by_direction_mₑ": {"in the ab plane": 0.77, "along c": 0.76}, "hole_density_of_states_mass_mₑ": 1.7, "effective_density_of_valence_states_at_300_K_per_cm3": 5.6e+19, "valence_top_at": "Γ", "distance_to_the_next_valence_band_eV": 0.0}, "structure": {"cell": {"a": 5.262, "c": 10.485}, "sites": [["Zn", "2a", 0, 0, 0], ["Zn", "4d", 0, 0.5, 0.25], ["Be", "2b", 0, 0, 0.5], ["S", "8i", 0.2328, 0.2328, 0.3821]], "relaxed_in": "r²SCAN", "starting_structure": "a calculated one from the Alexandria database"}, "ground_state": {"method": "r²SCAN", "program": "dft", "energy_above_hull_meV_per_atom": 12, "magnetic_order": "none"}, "notes_on_the_results": {"notes": ["Two bands meet at the valence top."]}, "run_times": {"this_property": ["r²SCAN single point with band energies, 2 runs (8 atoms, 75 k-points): 12 s (bands at 48 k-points) and 32 s (bands at 168 k-points) on 4 vCPUs (Intel Xeon).", "r²SCAN single point with band energies, 4 runs (8 atoms, 75 k-points): from 6 s (bands at 320 k-points) to 12 s (bands at 252 k-points) on 16 vCPUs, summing to 36 s.", "BoltzTraP2, band interpolation and Boltzmann transport (8 atoms, 5 bands, 692 irreducible k-points): 32 s on 4 vCPUs (AMD EPYC).", "Together these used 15 vCPU-minutes."]}}